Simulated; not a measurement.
{"formula": "NaZn(OH)3", "space_group": "P4_2bc", "property": "band gap under pressure", "method": {"name": "r²SCAN, from cells of slightly less and more volume with the shape and atoms relaxed, at 0 K", "program": "dft", "known_error": "In our tests of r²SCAN on nine mostly stiff crystals without moments, the gap's dE/d ln V was on average 1.0 eV from the measured one and its dE/dP 7 meV per GPa, though a soft crystal's error per GPa can be many times that."}, "notes": ["The remaining notes are on the crystal's structure and ground state.", "The gap in r²SCAN is typically 20 to 30% too narrow, by our tests."], "values": {"gap_slope_with_pressure_meV_per_GPa": 46.7, "gap_slope_with_log_volume_eV": -1.81, "least_direct_gap_slope_with_log_volume_eV": -2.6, "hydrostatic_bulk_modulus_GPa": 38.8}, "structure": {"cell": {"a": 10.769, "c": 5.237}, "sites": [["Na", "8c", 0.0921, 0.1196, 0], ["Zn", "8c", 0.0556, 0.3076, 0.4681], ["O", "8c", 0.0662, 0.3305, 0.0893], ["O", "8c", 0.0991, 0.1327, 0.5275], ["O", "8c", 0.1223, 0.6858, 0.5326], ["H", "8c", 0.0172, 0.642, 0.0399], ["H", "8c", 0.1364, 0.811, 0.0243], ["H", "8c", 0.1412, 0.6785, 0.7139]], "relaxed_in": "r²SCAN", "starting_structure": "a calculated one from the Materials Project"}, "ground_state": {"method": "r²SCAN", "program": "dft", "energy_above_hull_meV_per_atom": 0, "band_gap_eV": 3.88, "magnetic_order": "none"}, "notes_on_the_results": {"notes": ["With 2% less and more volume (steps of 0.02 in ln V), and the shape and atoms relaxed, the pressure changes by +0.81 and −0.74 GPa, which is a bulk modulus of 38.8 GPa. Each 1% of volume changes a by 0.19% and c by 0.63%.", "The r²SCAN gap changes by +36 meV when squeezed and by −36 meV when stretched, so dE/d ln V is −1.81 eV and dE/dP is 46.7 meV per GPa.", "The least direct gap changes by +53 meV when squeezed and by −51 meV when stretched, so its dE/d ln V is −2.60 eV and its dE/dP is 67.0 meV per GPa."]}, "run_times": {"this_property": ["r²SCAN relaxation in a fixed cell, 5 runs (64 atoms, 72 k-points): from 18 s (1 step) to 2.1 min (4 steps) on 16 vCPUs, summing to 5.3 min.", "r²SCAN single point with band energies, 3 runs (64 atoms, 24 k-points): from 14 s (bands at 13 k-points) to 17 s (bands at 12 k-points) on 16 vCPUs (AMD EPYC), summing to 45 s.", "Together these used 96 vCPU-minutes."]}}